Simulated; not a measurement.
{"material": "NiSi on ZnSe(110)", "family": "semiconductors under one contact", "design": {"semiconductor": "ZnSe", "face": "(110)", "contact": "NiSi"}, "name": "NiSi on ZnSe(110)", "semiconductor": "ZnSe", "semiconductor_face": "(110)", "contact": "NiSi", "contact_structure": "MnP type", "contact_space_group": "Pnma", "spin": "none, so any magnetic order is left out", "terminating_element": null, "segregated_element": null, "method": "Periodic cells of alternating semiconductor and contact, each with two interfaces and its own orientation of the contact, which takes the strain. The learned potential PET-MAD chose each cell's endings and arrangement. Our DFT code then relaxed all but the semiconductor's middle in r²SCAN (PAW, 480 eV). A barrier joins r²SCAN's Fermi level to the bulk's HSE06 band edges through the electrostatic potential in that middle, with spin–orbit coupling in the valence edge. It and the interface energy are means of the cell's two interfaces. The interface energy is against the bulk semiconductor and the strained contact, whose strain energy is the learned potential's, at the chemical potentials given, and against the pure element for any added atoms. A relaxation has settled once its forces are under 0.12 eV/Å and the next step promises under 0.03 eV, or once they are under 0.35 eV/Å and two steps have gained under 0.03 eV.", "check_against_measurements": {"summary": "The calculated electron barriers were compared with 84 published values, for cleanly laid metals and a few silicides on 16 semiconductors, and their difference between two semiconductors under one contact was 0.42 eV off (root mean square), or 0.38 eV without two partly finished cases. Diamond, SiC, GaN and ZnO were then set aside, as their barriers had been 0.6 to 1.2 eV off in separate checks of changing the contact, and on the other eleven it was 0.30 eV off, against 0.58 eV for predicting none, with barriers that were 0.16 eV too low on average, and nearly 0.4 eV on ZnS, ZnTe and CdTe. The difference between two contacts on one III–V crystal was worse than predicting none, and so was that between two nitrides or other such compounds on Si or Ge. On Ge, counting a later comparison, six of the seven contacts that were calculated under 0.35 eV measure 0.49 to 0.60. The ordered alloys, InAs, GaSb, AlSb, AlP, BP, BAs, BeTe, CdSe, the polar faces of CdS, compound contacts on any of these but Si and Ge, hole barriers, interface energies and the effect of changing the face are unchecked.", "properties": {"electron barrier": {"bar": "missed, with an error in a change of 0.42 eV, against a bar of 0.40 and 1.50 for predicting no change, once two partly finished cases are counted", "least_change_taken_as_resolved": "0.45 eV"}}, "failed": {"a barrier's change between two contacts on one III–V crystal": "an error in a change of 0.22 eV, against a bar of 0.40 and 0.17 for predicting no change", "a barrier's change between two nitrides or other such compounds on Si or Ge": "an error in a change of 0.36 eV, against a bar of 0.40 and 0.26 for predicting no change"}}, "notes": ["every interface is clean and at 0 K; the search lets the outer 3 to 4 Å of each crystal mix, which for a reactive metal can take up most or all of the contact, as that may be only 11 Å thick", "the search is short and can miss the lowest arrangement, and the barriers have no image lowering or band bending", "the k-mesh is shifted to leave out the zone's centre, so states at a band's very edge aren't sampled; a negative barrier means that the Fermi level lies in the band, and its size is rough", "VASP supplied the band edges' small steps from the k-mesh to the true extrema, and the spin–orbit shift"], "caution": "Some of these results are doubtful; see the notes after them.", "electron_barrier_eV": 0.87, "hole_barrier_eV": 1.42, "hse06_band_gap_eV": 2.29, "interface_energy_J_per_m2": 1.46, "values_are": "means over the cells", "cells_without_a_result": 0, "barrier_standard_error_eV": 0.14, "barrier_standard_error_is": "from these cells' scatter", "chemical_potentials_against_the_elements_eV": {"Zn": -0.85, "Se": -0.85, "Ni": -0.48, "Si": -0.48}, "cells": [{"contact_face": "(110)", "contact_strains_percent": [1.8, -1.6], "area_angstrom2": 68.1, "formula": "Ni36Se39Si32Zn37", "electron_barrier_eV": 1.06, "hole_barrier_eV": 1.23, "interface_energy_J_per_m2": 1.3, "k_mesh": [6, 2, 1], "largest_force_eV_per_angstrom": 0.047, "relaxation_settled": true, "thickest_mixed_layer_angstrom": 0.0, "contact_atoms": 68, "contact_atoms_over_3.6_angstrom_from_the_semiconductors": 39, "structure_from_the_learned_potential": {"lattice_angstrom": [[0.0, 5.667, 0.0], [-12.022, 0.0, 0.0], [-3.548, -2.839, 37.449]], "species": ["Ni", "Ni", "Ni", "Ni", "Si", "Si", "Si", "Si", "Ni", "Ni", "Ni", "Ni", "Si", "Si", "Si", "Si", "Ni", "Ni", "Ni", "Ni", "Zn", "Se", "Se", "Zn", "Se", "Se", "Se", "Se", "Zn", "Zn", "Zn", "Zn", "Zn", "Zn", "Se", "Se", "Se", "Se", "Se", "Se", "Zn", "Zn", "Zn", "Se", "Se", "Se", "Zn", "Zn", "Zn", "Se", "Se", "Se", "Zn", "Zn", "Zn", "Se", "Se", "Se", "Zn", "Zn", "Zn", "Se", "Se", "Se", "Zn", "Zn", "Zn", "Se", "Se", "Se", "Zn", "Zn", "Zn", "Se", "Se", "Se", "Zn", "Zn", "Zn", "Se", "Se", "Se", "Zn", "Zn", "Zn", "Zn", "Zn", "Zn", "Se", "Se", "Se", "Se", "Zn", "Se", "Se", "Zn", "Ni", "Ni", "Ni", "Ni", "Si", "Si", "Si", "Si", "Ni", "Ni", "Ni", "Ni", "Si", "Si", "Si", "Si", "Ni", "Ni", "Ni", "Ni", "Si", "Si", "Si", "Si", "Ni", "Ni", "Ni", "Ni", "Si", "Si", "Si", "Si", "Ni", "Ni", "Ni", "Ni", "Si", "Si", "Si", "Si", "Ni", "Ni", "Ni", "Ni", "Si", "Si", "Si", "Si"], "cartesian_positions_angstrom": [[-11.968, 2.869, -15.971], [-5.932, 2.868, -15.992], [-9.05, 5.69, -15.856], [-3.005, 5.687, -15.964], [-3.723, 3.489, -15.515], [-9.816, 3.505, -15.284], [-1.356, 4.378, -15.093], [-7.377, 4.345, -15.063], [-8.093, 2.186, -14.689], [-5.206, 5.032, -14.717], [-2.044, 2.187, -14.656], [-11.206, 5.09, -14.414], [-5.914, 1.513, -14.124], [-11.892, 1.666, -13.983], [-3.571, 0.742, -13.797], [-9.548, 0.827, -13.653], [-7.483, 5.789, -13.374], [-4.261, 2.835, -13.37], [-1.389, 5.782, -13.285], [-10.2, 2.904, -13.035], [-1.8, 2.56, -12.201], [-11.949, 4.306, -12.078], [-3.543, 4.669, -12.127], [-6.328, 2.628, -11.969], [-8.224, 4.137, -11.935], [-10.012, 1.536, -10.183], [-1.937, 1.471, -10.002], [-6.073, 1.334, -9.949], [-11.884, 5.737, -9.975], [-8.188, 5.637, -9.962], [-3.968, 5.785, -9.918], [-10.023, 2.757, -8.074], [-6.037, 2.841, -8.004], [-1.968, 2.882, -7.988], [-11.987, 4.264, -8.027], [-4.009, 4.243, -8.036], [-8.044, 4.223, -7.982], [-2.004, 1.417, -6.011], [-10.018, 1.417, -6.011], [-6.011, 1.417, -6.011], [0.0, 0.0, -6.011], [-8.014, 0.0, -6.011], [-4.007, 0.0, -6.011], [0.0, 4.25, -4.007], [-8.014, 4.25, -4.007], [-4.007, 4.25, -4.007], [-10.018, 2.834, -4.007], [-6.011, 2.834, -4.007], [-2.004, 2.834, -4.007], [-10.018, 1.417, -2.004], [-6.011, 1.417, -2.004], [-2.004, 1.417, -2.004], [-8.014, 0.0, -2.004], [-4.007, 0.0, -2.004], [0.0, 0.0, -2.004], [-8.014, 4.25, 0.0], [-4.007, 4.25, 0.0], [0.0, 4.25, 0.0], [-6.011, 2.834, 0.0], [-2.004, 2.834, 0.0], [-10.018, 2.834, 0.0], [-6.011, 1.417, 2.004], [-2.004, 1.417, 2.004], [-10.018, 1.417, 2.004], [-4.007, 0.0, 2.004], [0.0, 0.0, 2.004], [-8.014, 0.0, 2.004], [-4.007, 4.25, 4.007], [0.0, 4.25, 4.007], [-8.014, 4.25, 4.007], [-2.004, 2.834, 4.007], [-10.018, 2.834, 4.007], [-6.011, 2.834, 4.007], [-2.004, 1.417, 6.011], [-10.018, 1.417, 6.011], [-6.011, 1.417, 6.011], [0.0, 0.0, 6.011], [-8.014, 0.0, 6.011], [-4.007, 0.0, 6.011], [-7.984, 4.224, 7.984], [-4.043, 4.263, 8.026], [-12.019, 4.244, 8.036], [-2.037, 2.885, 7.984], [-9.989, 2.841, 8.004], [-6.006, 2.757, 8.074], [-0.034, 5.787, 9.918], [-7.836, 5.637, 9.964], [-4.139, 5.739, 9.971], [-9.952, 1.335, 9.95], [-2.067, 1.473, 9.997], [-6.014, 1.536, 10.182], [-7.801, 4.131, 11.93], [-9.706, 2.64, 11.965], [-0.473, 4.673, 12.123], [-4.08, 4.308, 12.077], [-2.216, 2.553, 12.198], [-5.826, 2.901, 13.034], [-2.607, 5.777, 13.285], [-11.768, 2.835, 13.364], [-8.543, 5.786, 13.367], [-6.479, 0.824, 13.651], [-0.431, 0.742, 13.796], [-4.13, 1.664, 13.979], [-10.112, 1.514, 14.118], [-4.818, 5.09, 14.408], [-10.818, 5.03, 14.715], [-1.957, 2.186, 14.655], [-7.933, 2.186, 14.68], [-8.649, 4.344, 15.058], [-2.651, 4.374, 15.092], [-6.208, 3.501, 15.28], [-0.28, 3.486, 15.511], [-0.997, 5.685, 15.961], [-6.973, 5.688, 15.853], [-10.09, 2.865, 15.99], [-4.056, 2.864, 15.971], [-4.769, 0.644, 16.354], [-10.816, 0.69, 16.522], [-2.383, 1.564, 16.883], [-8.388, 1.535, 16.818], [-3.108, 5.033, 17.334], [-9.132, 5.02, 17.31], [-0.184, 2.198, 17.439], [-6.18, 2.195, 17.254], [-0.934, 4.396, 17.903], [-6.908, 4.38, 17.744], [-4.508, 3.482, 18.193], [-10.523, 3.514, 18.245], [-5.24, 5.685, 18.638], [-11.271, 5.701, 18.755], [-2.309, 2.852, 18.811], [-8.299, 2.867, 18.692], [-3.042, 0.649, 19.254], [-9.048, 0.68, 19.2], [-0.644, 1.545, 19.701], [-6.618, 1.562, 19.544], [-1.369, 5.028, 20.195], [-7.365, 5.031, 20.009], [-10.44, 2.183, 20.134], [-4.44, 2.198, 20.115], [-11.184, 4.364, 20.626], [-5.169, 4.396, 20.564], [-2.783, 3.477, 21.094], [-8.757, 3.52, 20.924]]}, "structure_relaxed_in_r2scan": {"lattice_angstrom": [[0.0, 5.667, 0.0], [-12.022, 0.0, 0.0], [-3.498, -2.827, 37.474]], "species": ["Ni", "Ni", "Ni", "Ni", "Si", "Si", "Si", "Si", "Ni", "Ni", "Ni", "Ni", "Si", "Si", "Si", "Si", "Ni", "Ni", "Ni", "Ni", "Zn", "Se", "Se", "Zn", "Se", "Se", "Se", "Se", "Zn", "Zn", "Zn", "Zn", "Zn", "Zn", "Se", "Se", "Se", "Se", "Se", "Se", "Zn", "Zn", "Zn", "Se", "Se", "Se", "Zn", "Zn", "Zn", "Se", "Se", "Se", "Zn", "Zn", "Zn", "Se", "Se", "Se", "Zn", "Zn", "Zn", "Se", "Se", "Se", "Zn", "Zn", "Zn", "Se", "Se", "Se", "Zn", "Zn", "Zn", "Se", "Se", "Se", "Zn", "Zn", "Zn", "Se", "Se", "Se", "Zn", "Zn", "Zn", "Zn", "Zn", "Zn", "Se", "Se", "Se", "Se", "Zn", "Se", "Se", "Zn", "Ni", "Ni", "Ni", "Ni", "Si", "Si", "Si", "Si", "Ni", "Ni", "Ni", "Ni", "Si", "Si", "Si", "Si", "Ni", "Ni", "Ni", "Ni", "Si", "Si", "Si", "Si", "Ni", "Ni", "Ni", "Ni", "Si", "Si", "Si", "Si", "Ni", "Ni", "Ni", "Ni", "Si", "Si", "Si", "Si", "Ni", "Ni", "Ni", "Ni", "Si", "Si", "Si", "Si"], "cartesian_positions_angstrom": [[-11.964, 2.847, -15.977], [-5.914, 2.84, -15.98], [-9.053, 5.672, -15.859], [-2.999, 5.691, -15.972], [-3.701, 3.477, -15.549], [-9.813, 3.492, -15.291], [-1.34, 4.374, -15.115], [-7.364, 4.326, -15.071], [-8.079, 2.182, -14.697], [-5.182, 5.028, -14.71], [-2.024, 2.194, -14.657], [-11.199, 5.086, -14.408], [-5.932, 1.482, -14.094], [-11.887, 1.656, -13.979], [-3.57, 0.76, -13.807], [-9.545, 0.845, -13.668], [-7.513, 5.752, -13.4], [-4.28, 2.84, -13.431], [-1.401, 5.778, -13.332], [-10.182, 2.913, -13.041], [-1.789, 2.559, -12.225], [-11.935, 4.323, -12.099], [-3.603, 4.676, -12.153], [-6.273, 2.625, -11.946], [-8.176, 4.117, -11.912], [-10.015, 1.533, -10.16], [-1.947, 1.477, -10.015], [-6.078, 1.337, -9.915], [-11.894, 5.737, -9.982], [-8.186, 5.636, -9.958], [-3.981, 5.791, -9.92], [-10.025, 2.762, -8.069], [-6.037, 2.852, -7.994], [-1.97, 2.877, -7.994], [-11.994, 4.265, -8.025], [-4.004, 4.247, -8.031], [-8.045, 4.227, -7.973], [-2.004, 1.417, -6.011], [-10.018, 1.417, -6.011], [-6.011, 1.417, -6.011], [0.0, 0.0, -6.011], [-8.014, 0.0, -6.011], [-4.007, 0.0, -6.011], [0.0, 4.25, -4.007], [-8.014, 4.25, -4.007], [-4.007, 4.25, -4.007], [-10.018, 2.834, -4.007], [-6.011, 2.834, -4.007], [-2.004, 2.834, -4.007], [-10.018, 1.417, -2.004], [-6.011, 1.417, -2.004], [-2.004, 1.417, -2.004], [-8.014, 0.0, -2.004], [-4.007, 0.0, -2.004], [0.0, 0.0, -2.004], [-8.014, 4.25, 0.0], [-4.007, 4.25, 0.0], [0.0, 4.25, 0.0], [-6.011, 2.834, 0.0], [-2.004, 2.834, 0.0], [-10.018, 2.834, 0.0], [-6.011, 1.417, 2.004], [-2.004, 1.417, 2.004], [-10.018, 1.417, 2.004], [-4.007, 0.0, 2.004], [0.0, 0.0, 2.004], [-8.014, 0.0, 2.004], [-4.007, 4.25, 4.007], [0.0, 4.25, 4.007], [-8.014, 4.25, 4.007], [-2.004, 2.834, 4.007], [-10.018, 2.834, 4.007], [-6.011, 2.834, 4.007], [-2.004, 1.417, 6.011], [-10.018, 1.417, 6.011], [-6.011, 1.417, 6.011], [0.0, 0.0, 6.011], [-8.014, 0.0, 6.011], [-4.007, 0.0, 6.011], [-7.983, 4.228, 7.972], [-4.035, 4.265, 8.023], [-12.024, 4.248, 8.029], [-2.036, 2.879, 7.991], [-9.991, 2.854, 7.992], [-6.004, 2.764, 8.067], [-0.025, 5.794, 9.915], [-7.842, 5.639, 9.954], [-4.134, 5.74, 9.977], [-9.95, 1.338, 9.911], [-2.06, 1.478, 10.008], [-6.013, 1.536, 10.157], [-7.855, 4.118, 11.904], [-9.76, 2.63, 11.939], [-0.409, 4.68, 12.145], [-4.097, 4.324, 12.09], [-2.224, 2.56, 12.217], [-5.853, 2.916, 13.03], [-2.613, 5.781, 13.323], [-11.755, 2.845, 13.423], [-8.524, 5.756, 13.388], [-6.491, 0.847, 13.657], [-0.444, 0.765, 13.796], [-4.15, 1.658, 13.969], [-10.104, 1.485, 14.084], [-4.838, 5.088, 14.398], [-10.856, 5.032, 14.7], [-1.992, 2.197, 14.648], [-7.958, 2.186, 14.686], [-8.676, 4.329, 15.057], [-2.678, 4.375, 15.104], [-6.228, 3.498, 15.28], [-0.318, 3.484, 15.537], [-1.023, 5.696, 15.96], [-6.99, 5.677, 15.847], [-10.128, 2.846, 15.966], [-4.078, 2.852, 15.965], [-4.774, 0.628, 16.346], [-10.837, 0.669, 16.517], [-2.394, 1.588, 16.897], [-8.398, 1.538, 16.808], [-3.113, 5.031, 17.343], [-9.136, 5.013, 17.312], [-0.187, 2.188, 17.464], [-6.18, 2.189, 17.26], [-0.938, 4.404, 17.908], [-6.901, 4.381, 17.733], [-4.498, 3.463, 18.194], [-10.516, 3.495, 18.239], [-5.24, 5.678, 18.615], [-11.264, 5.692, 18.761], [-2.289, 2.844, 18.844], [-8.286, 2.858, 18.697], [-3.031, 0.629, 19.267], [-9.034, 0.66, 19.22], [-0.627, 1.549, 19.727], [-6.589, 1.572, 19.552], [-1.345, 5.024, 20.198], [-7.339, 5.023, 19.995], [-10.412, 2.181, 20.146], [-4.414, 2.199, 20.117], [-11.148, 4.374, 20.652], [-5.131, 4.426, 20.566], [-2.749, 3.461, 21.114], [-8.708, 3.501, 20.943]]}}, {"contact_face": "(100)", "contact_strains_percent": [1.8, -0.2], "area_angstrom2": 113.5, "formula": "Ni72Se65Si60Zn65", "electron_barrier_eV": 0.64, "hole_barrier_eV": 1.65, "interface_energy_J_per_m2": 1.5, "k_mesh": [6, 2, 1], "largest_force_eV_per_angstrom": 0.065, "relaxation_settled": true, "thickest_mixed_layer_angstrom": 0.0, "contact_atoms": 132, "contact_atoms_over_3.6_angstrom_from_the_semiconductors": 84, "structure_from_the_learned_potential": {"lattice_angstrom": [[0.0, 5.667, 0.0], [-20.036, 0.0, 0.0], [-1.114, -2.826, 40.064]], "species": ["Ni", "Ni", "Ni", "Ni", "Ni", "Ni", "Ni", "Ni", "Ni", "Ni", "Ni", "Ni", "Si", "Si", "Si", "Si", "Si", "Si", "Si", "Si", "Si", "Si", "Si", "Si", "Ni", "Ni", "Ni", "Ni", "Ni", "Ni", "Ni", "Ni", "Ni", "Ni", "Ni", "Ni", "Zn", "Zn", "Zn", "Zn", "Zn", "Se", "Se", "Se", "Se", "Se", "Se", "Se", "Se", "Zn", "Se", "Se", "Zn", "Zn", "Zn", "Zn", "Zn", "Zn", "Zn", "Zn", "Zn", "Se", "Se", "Se", "Se", "Se", "Se", "Se", "Se", "Se", "Se", "Zn", "Zn", "Zn", "Zn", "Zn", "Se", "Se", "Se", "Se", "Se", "Zn", "Zn", "Zn", "Zn", "Zn", "Se", "Se", "Se", "Se", "Se", "Zn", "Zn", "Zn", "Zn", "Zn", "Se", "Se", "Se", "Se", "Se", "Zn", "Zn", "Zn", "Zn", "Zn", "Se", "Se", "Se", "Se", "Se", "Zn", "Zn", "Zn", "Zn", "Zn", "Se", "Se", "Se", "Se", "Se", "Zn", "Zn", "Zn", "Zn", "Zn", "Se", "Se", "Se", "Se", "Se", "Zn", "Zn", "Zn", "Zn", "Zn", "Se", "Se", "Se", "Se", "Se", "Zn", "Zn", "Zn", "Zn", "Zn", "Zn", "Zn", "Zn", "Se", "Zn", "Zn", "Se", "Se", "Se", "Se", "Se", "Se", "Se", "Se", "Se", "Zn", "Zn", "Zn", "Zn", "Zn", "Ni", "Ni", "Ni", "Ni", "Ni", "Ni", "Ni", "Ni", "Ni", "Ni", "Ni", "Ni", "Si", "Si", "Si", "Si", "Si", "Si", "Si", "Si", "Si", "Si", "Si", "Si", "Ni", "Ni", "Ni", "Ni", "Ni", "Ni", "Ni", "Ni", "Ni", "Ni", "Ni", "Ni", "Si", "Si", "Si", "Si", "Si", "Si", "Si", "Si", "Si", "Si", "Si", "Si", "Ni", "Ni", "Ni", "Ni", "Ni", "Ni", "Ni", "Ni", "Ni", "Ni", "Ni", "Ni", "Si", "Si", "Si", "Si", "Si", "Si", "Si", "Si", "Si", "Si", "Si", "Si", "Ni", "Ni", "Ni", "Ni", "Ni", "Ni", "Ni", "Ni", "Ni", "Ni", "Ni", "Ni", "Si", "Si", "Si", "Si", "Si", "Si", "Si", "Si", "Si", "Si", "Si", "Si"], "cartesian_positions_angstrom": [[-19.974, 2.86, -16.277], [-6.604, 2.869, -16.263], [-9.952, 2.88, -16.247], [-16.626, 2.847, -16.253], [-13.284, 2.862, -16.244], [-3.281, 2.853, -16.265], [-1.604, 0.684, -16.179], [-18.302, 0.678, -16.172], [-4.936, 0.711, -16.164], [-14.96, 0.702, -16.149], [-11.624, 0.721, -16.147], [-8.269, 0.726, -16.154], [-8.285, 4.16, -15.354], [-4.956, 4.174, -15.366], [-14.948, 4.162, -15.351], [-11.599, 4.172, -15.336], [-1.626, 4.131, -15.328], [-18.291, 4.125, -15.319], [-19.973, 1.363, -14.559], [-9.939, 1.377, -14.516], [-16.692, 1.339, -14.497], [-3.221, 1.345, -14.503], [-6.577, 1.383, -14.476], [-13.316, 1.378, -14.446], [-16.612, 3.56, -13.851], [-13.282, 3.669, -13.845], [-6.608, 3.662, -13.842], [-3.306, 3.573, -13.861], [-19.986, 3.499, -13.836], [-9.928, 3.704, -13.778], [-8.254, 5.69, -13.743], [-11.607, 5.721, -13.708], [-4.88, 5.704, -13.705], [-15.034, 5.705, -13.696], [-1.522, 5.675, -13.696], [-18.393, 5.67, -13.686], [-18.254, 2.232, -12.508], [-1.699, 2.227, -12.51], [-14.597, 2.139, -12.351], [-5.451, 2.099, -12.304], [-10.369, 1.927, -12.174], [-8.149, 4.03, -12.104], [-19.989, 4.91, -12.086], [-11.846, 4.092, -12.048], [-15.749, 4.374, -11.909], [-4.251, 4.325, -11.925], [-18.021, 1.567, -10.072], [-6.01, 1.346, -10.036], [-2.004, 1.549, -10.084], [-7.98, 5.538, -10.112], [-14.023, 1.382, -10.053], [-10.02, 1.238, -9.936], [-12.073, 5.556, -10.008], [-16.087, 5.756, -9.869], [-3.937, 5.729, -9.886], [-20.027, 0.22, -9.788], [-6.027, 2.801, -8.034], [-14.021, 2.796, -8.032], [-10.008, 2.818, -8.014], [-2.015, 2.86, -7.997], [-18.022, 2.872, -7.987], [-8.009, 4.222, -8.038], [-20.038, 4.268, -8.014], [-16.019, 4.243, -7.99], [-12.03, 4.196, -7.999], [-4.017, 4.234, -7.991], [-14.025, 1.417, -6.011], [-10.018, 1.417, -6.011], [-6.011, 1.417, -6.011], [-2.004, 1.417, -6.011], [-18.033, 1.417, -6.011], [-12.022, 0.0, -6.011], [-8.014, 0.0, -6.011], [-4.007, 0.0, -6.011], [0.0, 0.0, -6.011], [-16.029, 0.0, -6.011], [-12.022, 4.25, -4.007], [-8.014, 4.25, -4.007], [-4.007, 4.25, -4.007], [0.0, 4.25, -4.007], [-16.029, 4.25, -4.007], [-10.018, 2.834, -4.007], [-6.011, 2.834, -4.007], [-2.004, 2.834, -4.007], [-18.033, 2.834, -4.007], [-14.025, 2.834, -4.007], [-10.018, 1.417, -2.004], [-6.011, 1.417, -2.004], [-2.004, 1.417, -2.004], [-18.033, 1.417, -2.004], [-14.025, 1.417, -2.004], [-8.014, 0.0, -2.004], [-4.007, 0.0, -2.004], [0.0, 0.0, -2.004], [-16.029, 0.0, -2.004], [-12.022, 0.0, -2.004], [-8.014, 4.25, 0.0], [-4.007, 4.25, 0.0], [0.0, 4.25, 0.0], [-16.029, 4.25, 0.0], [-12.022, 4.25, 0.0], [-6.011, 2.834, 0.0], [-2.004, 2.834, 0.0], [-18.033, 2.834, 0.0], [-14.025, 2.834, 0.0], [-10.018, 2.834, 0.0], [-6.011, 1.417, 2.004], [-2.004, 1.417, 2.004], [-18.033, 1.417, 2.004], [-14.025, 1.417, 2.004], [-10.018, 1.417, 2.004], [-4.007, 0.0, 2.004], [0.0, 0.0, 2.004], [-16.029, 0.0, 2.004], [-12.022, 0.0, 2.004], [-8.014, 0.0, 2.004], [-4.007, 4.25, 4.007], [0.0, 4.25, 4.007], [-16.029, 4.25, 4.007], [-12.022, 4.25, 4.007], [-8.014, 4.25, 4.007], [-2.004, 2.834, 4.007], [-18.033, 2.834, 4.007], [-14.025, 2.834, 4.007], [-10.018, 2.834, 4.007], [-6.011, 2.834, 4.007], [-2.004, 1.417, 6.011], [-18.033, 1.417, 6.011], [-14.025, 1.417, 6.011], [-10.018, 1.417, 6.011], [-6.011, 1.417, 6.011], [0.0, 0.0, 6.011], [-16.029, 0.0, 6.011], [-12.022, 0.0, 6.011], [-8.014, 0.0, 6.011], [-4.007, 0.0, 6.011], [-0.01, 4.243, 7.99], [-12.011, 4.237, 7.991], [-16.029, 4.268, 8.013], [-3.998, 4.205, 8.009], [-8.022, 4.219, 8.031], [-18.044, 2.87, 7.989], [-14.014, 2.864, 7.994], [-6.016, 2.823, 8.008], [-2.01, 2.8, 8.03], [-10.003, 2.8, 8.033], [-16.03, 0.226, 9.784], [-19.974, 5.757, 9.869], [-12.08, 5.74, 9.878], [-6.007, 1.23, 9.919], [-3.951, 5.554, 10.034], [-8.054, 5.541, 10.095], [-10.013, 1.361, 10.044], [-2.003, 1.38, 10.049], [-18.04, 1.566, 10.077], [-14.018, 1.555, 10.083], [-0.274, 4.368, 11.906], [-11.772, 4.341, 11.917], [-4.176, 4.081, 12.054], [-16.06, 4.92, 12.081], [-7.869, 4.039, 12.088], [-5.84, 2.012, 12.13], [-10.607, 2.114, 12.318], [-1.435, 2.142, 12.344], [-14.324, 2.234, 12.51], [-17.799, 2.239, 12.512], [-17.65, 5.674, 13.684], [-14.482, 5.678, 13.69], [-0.975, 5.711, 13.693], [-11.123, 5.713, 13.698], [-4.395, 5.724, 13.713], [-7.738, 5.706, 13.732], [-6.07, 3.729, 13.786], [-9.392, 3.67, 13.838], [-16.062, 3.506, 13.827], [-19.436, 3.572, 13.849], [-2.726, 3.675, 13.843], [-12.705, 3.578, 13.853], [-2.69, 1.388, 14.448], [-9.423, 1.391, 14.466], [-19.351, 1.348, 14.489], [-12.783, 1.351, 14.492], [-6.061, 1.395, 14.502], [-16.067, 1.369, 14.552], [-17.754, 4.129, 15.317], [-14.384, 4.134, 15.322], [-7.722, 4.175, 15.351], [-4.406, 4.181, 15.34], [-1.062, 4.17, 15.349], [-11.05, 4.178, 15.357], [-7.734, 0.736, 16.147], [-4.383, 0.733, 16.142], [-1.044, 0.71, 16.145], [-11.068, 0.717, 16.156], [-17.739, 0.684, 16.166], [-14.398, 0.688, 16.172], [-19.418, 2.855, 16.248], [-6.058, 2.889, 16.245], [-12.725, 2.858, 16.256], [-2.722, 2.872, 16.244], [-9.4, 2.875, 16.256], [-16.07, 2.865, 16.27], [-16.069, 5.079, 17.142], [-19.412, 5.089, 17.138], [-2.716, 5.113, 17.136], [-6.058, 5.132, 17.143], [-9.399, 5.118, 17.147], [-12.731, 5.093, 17.148], [-14.398, 2.238, 17.836], [-17.744, 2.234, 17.83], [-1.049, 2.244, 17.82], [-4.386, 2.26, 17.823], [-7.73, 2.264, 17.828], [-11.065, 2.25, 17.835], [-14.404, 5.715, 18.73], [-17.738, 5.709, 18.724], [-1.041, 5.716, 18.716], [-4.384, 5.73, 18.712], [-7.729, 5.736, 18.717], [-11.069, 5.727, 18.729], [-16.073, 3.527, 18.797], [-19.411, 3.528, 18.786], [-2.712, 3.542, 18.782], [-6.056, 3.553, 18.781], [-9.4, 3.55, 18.794], [-12.736, 3.537, 18.798], [-16.074, 1.333, 19.688], [-19.408, 1.33, 19.68], [-2.71, 1.341, 19.673], [-6.054, 1.352, 19.673], [-9.399, 1.353, 19.687], [-12.737, 1.343, 19.694], [-14.409, 4.173, 20.387], [-17.745, 4.163, 20.38], [-1.044, 4.166, 20.371], [-4.383, 4.176, 20.365], [-7.724, 4.186, 20.373], [-11.068, 4.185, 20.387], [-14.406, 0.708, 21.279], [-17.741, 0.694, 21.273], [-1.045, 0.695, 21.261], [-4.383, 0.706, 21.259], [-7.722, 0.717, 21.264], [-11.065, 0.718, 21.279], [-16.077, 2.881, 21.343], [-19.416, 2.876, 21.334], [-2.716, 2.883, 21.328], [-6.052, 2.895, 21.329], [-9.394, 2.902, 21.343], [-12.737, 2.894, 21.347], [-16.07, 5.075, 22.241], [-19.412, 5.069, 22.228], [-2.722, 5.074, 22.221], [-6.056, 5.085, 22.221], [-9.392, 5.098, 22.231], [-12.737, 5.091, 22.238], [-14.403, 2.274, 22.928], [-17.743, 2.255, 22.922], [-1.05, 2.247, 22.916], [-4.387, 2.262, 22.91], [-7.72, 2.285, 22.911], [-11.063, 2.296, 22.92]]}, "structure_relaxed_in_r2scan": {"lattice_angstrom": [[0.0, 5.667, 0.0], [-20.036, 0.0, 0.0], [-1.12, -2.816, 40.014]], "species": ["Ni", "Ni", "Ni", "Ni", "Ni", "Ni", "Ni", "Ni", "Ni", "Ni", "Ni", "Ni", "Si", "Si", "Si", "Si", "Si", "Si", "Si", "Si", "Si", "Si", "Si", "Si", "Ni", "Ni", "Ni", "Ni", "Ni", "Ni", "Ni", "Ni", "Ni", "Ni", "Ni", "Ni", "Zn", "Zn", "Zn", "Zn", "Zn", "Se", "Se", "Se", "Se", "Se", "Se", "Se", "Se", "Zn", "Se", "Se", "Zn", "Zn", "Zn", "Zn", "Zn", "Zn", "Zn", "Zn", "Zn", "Se", "Se", "Se", "Se", "Se", "Se", "Se", "Se", "Se", "Se", "Zn", "Zn", "Zn", "Zn", "Zn", "Se", "Se", "Se", "Se", "Se", "Zn", "Zn", "Zn", "Zn", "Zn", "Se", "Se", "Se", "Se", "Se", "Zn", "Zn", "Zn", "Zn", "Zn", "Se", "Se", "Se", "Se", "Se", "Zn", "Zn", "Zn", "Zn", "Zn", "Se", "Se", "Se", "Se", "Se", "Zn", "Zn", "Zn", "Zn", "Zn", "Se", "Se", "Se", "Se", "Se", "Zn", "Zn", "Zn", "Zn", "Zn", "Se", "Se", "Se", "Se", "Se", "Zn", "Zn", "Zn", "Zn", "Zn", "Se", "Se", "Se", "Se", "Se", "Zn", "Zn", "Zn", "Zn", "Zn", "Zn", "Zn", "Zn", "Se", "Zn", "Zn", "Se", "Se", "Se", "Se", "Se", "Se", "Se", "Se", "Se", "Zn", "Zn", "Zn", "Zn", "Zn", "Ni", "Ni", "Ni", "Ni", "Ni", "Ni", "Ni", "Ni", "Ni", "Ni", "Ni", "Ni", "Si", "Si", "Si", "Si", "Si", "Si", "Si", "Si", "Si", "Si", "Si", "Si", "Ni", "Ni", "Ni", "Ni", "Ni", "Ni", "Ni", "Ni", "Ni", "Ni", "Ni", "Ni", "Si", "Si", "Si", "Si", "Si", "Si", "Si", "Si", "Si", "Si", "Si", "Si", "Ni", "Ni", "Ni", "Ni", "Ni", "Ni", "Ni", "Ni", "Ni", "Ni", "Ni", "Ni", "Si", "Si", "Si", "Si", "Si", "Si", "Si", "Si", "Si", "Si", "Si", "Si", "Ni", "Ni", "Ni", "Ni", "Ni", "Ni", "Ni", "Ni", "Ni", "Ni", "Ni", "Ni", "Si", "Si", "Si", "Si", "Si", "Si", "Si", "Si", "Si", "Si", "Si", "Si"], "cartesian_positions_angstrom": [[-19.97, 2.825, -16.241], [-6.617, 2.863, -16.254], [-9.947, 2.876, -16.223], [-16.616, 2.826, -16.233], [-13.262, 2.856, -16.237], [-3.28, 2.832, -16.244], [-1.598, 0.658, -16.149], [-18.3, 0.651, -16.141], [-4.936, 0.691, -16.154], [-14.953, 0.682, -16.143], [-11.601, 0.707, -16.144], [-8.273, 0.714, -16.146], [-8.277, 4.159, -15.329], [-4.956, 4.158, -15.346], [-14.936, 4.149, -15.335], [-11.594, 4.17, -15.313], [-1.624, 4.09, -15.296], [-18.284, 4.078, -15.288], [-19.968, 1.344, -14.47], [-9.928, 1.369, -14.476], [-16.665, 1.328, -14.455], [-3.241, 1.333, -14.462], [-6.573, 1.383, -14.46], [-13.301, 1.376, -14.429], [-16.575, 3.528, -13.838], [-13.272, 3.627, -13.857], [-6.608, 3.625, -13.85], [-3.327, 3.54, -13.848], [-19.985, 3.494, -13.812], [-9.922, 3.689, -13.774], [-8.231, 5.694, -13.744], [-11.62, 5.724, -13.714], [-4.895, 5.698, -13.716], [-15.012, 5.699, -13.71], [-1.547, 5.65, -13.708], [-18.355, 5.641, -13.699], [-18.278, 2.205, -12.542], [-1.664, 2.199, -12.539], [-14.664, 2.116, -12.38], [-5.374, 2.069, -12.33], [-10.485, 1.92, -12.188], [-8.143, 4.054, -12.11], [-19.983, 4.935, -12.108], [-11.871, 4.138, -12.039], [-15.738, 4.401, -11.91], [-4.273, 4.344, -11.926], [-18.035, 1.579, -10.077], [-6.0, 1.367, -10.033], [-2.001, 1.558, -10.085], [-7.979, 5.568, -10.148], [-14.048, 1.402, -10.048], [-10.038, 1.262, -9.941], [-12.098, 5.575, -10.013], [-16.11, 5.761, -9.882], [-3.931, 5.729, -9.9], [-20.032, 0.218, -9.798], [-6.034, 2.814, -8.052], [-14.029, 2.806, -8.047], [-10.01, 2.829, -8.036], [-2.017, 2.861, -8.013], [-18.027, 2.873, -8.003], [-8.014, 4.242, -8.043], [-20.041, 4.272, -8.004], [-16.026, 4.25, -7.983], [-12.036, 4.206, -7.992], [-4.018, 4.239, -7.984], [-14.025, 1.417, -6.011], [-10.018, 1.417, -6.011], [-6.011, 1.417, -6.011], [-2.004, 1.417, -6.011], [-18.033, 1.417, -6.011], [-12.022, 0.0, -6.011], [-8.014, 0.0, -6.011], [-4.007, 0.0, -6.011], [0.0, 0.0, -6.011], [-16.029, 0.0, -6.011], [-12.022, 4.25, -4.007], [-8.014, 4.25, -4.007], [-4.007, 4.25, -4.007], [0.0, 4.25, -4.007], [-16.029, 4.25, -4.007], [-10.018, 2.834, -4.007], [-6.011, 2.834, -4.007], [-2.004, 2.834, -4.007], [-18.033, 2.834, -4.007], [-14.025, 2.834, -4.007], [-10.018, 1.417, -2.004], [-6.011, 1.417, -2.004], [-2.004, 1.417, -2.004], [-18.033, 1.417, -2.004], [-14.025, 1.417, -2.004], [-8.014, 0.0, -2.004], [-4.007, 0.0, -2.004], [0.0, 0.0, -2.004], [-16.029, 0.0, -2.004], [-12.022, 0.0, -2.004], [-8.014, 4.25, 0.0], [-4.007, 4.25, 0.0], [0.0, 4.25, 0.0], [-16.029, 4.25, 0.0], [-12.022, 4.25, 0.0], [-6.011, 2.834, 0.0], [-2.004, 2.834, 0.0], [-18.033, 2.834, 0.0], [-14.025, 2.834, 0.0], [-10.018, 2.834, 0.0], [-6.011, 1.417, 2.004], [-2.004, 1.417, 2.004], [-18.033, 1.417, 2.004], [-14.025, 1.417, 2.004], [-10.018, 1.417, 2.004], [-4.007, 0.0, 2.004], [0.0, 0.0, 2.004], [-16.029, 0.0, 2.004], [-12.022, 0.0, 2.004], [-8.014, 0.0, 2.004], [-4.007, 4.25, 4.007], [0.0, 4.25, 4.007], [-16.029, 4.25, 4.007], [-12.022, 4.25, 4.007], [-8.014, 4.25, 4.007], [-2.004, 2.834, 4.007], [-18.033, 2.834, 4.007], [-14.025, 2.834, 4.007], [-10.018, 2.834, 4.007], [-6.011, 2.834, 4.007], [-2.004, 1.417, 6.011], [-18.033, 1.417, 6.011], [-14.025, 1.417, 6.011], [-10.018, 1.417, 6.011], [-6.011, 1.417, 6.011], [0.0, 0.0, 6.011], [-16.029, 0.0, 6.011], [-12.022, 0.0, 6.011], [-8.014, 0.0, 6.011], [-4.007, 0.0, 6.011], [-0.005, 4.25, 7.986], [-12.013, 4.243, 7.986], [-16.027, 4.274, 8.006], [-3.995, 4.215, 8.005], [-8.02, 4.237, 8.037], [-18.04, 2.871, 8.006], [-14.014, 2.865, 8.011], [-6.016, 2.836, 8.03], [-2.005, 2.808, 8.047], [-10.001, 2.812, 8.051], [-16.031, 0.222, 9.8], [-19.957, 5.757, 9.888], [-12.098, 5.74, 9.898], [-5.999, 1.252, 9.924], [-3.931, 5.573, 10.047], [-8.065, 5.57, 10.13], [-10.033, 1.381, 10.042], [-1.983, 1.4, 10.048], [-18.031, 1.579, 10.081], [-14.028, 1.567, 10.084], [-0.295, 4.398, 11.92], [-11.748, 4.365, 11.929], [-4.156, 4.121, 12.059], [-16.062, 4.947, 12.115], [-7.878, 4.075, 12.105], [-5.72, 1.964, 12.165], [-10.666, 2.086, 12.348], [-1.365, 2.113, 12.376], [-14.351, 2.21, 12.543], [-17.77, 2.215, 12.547], [-17.682, 5.656, 13.71], [-14.459, 5.662, 13.717], [-0.993, 5.711, 13.719], [-11.111, 5.71, 13.723], [-4.381, 5.732, 13.722], [-7.762, 5.712, 13.746], [-6.077, 3.711, 13.788], [-9.392, 3.636, 13.859], [-16.061, 3.506, 13.82], [-19.465, 3.543, 13.847], [-2.725, 3.64, 13.863], [-12.681, 3.55, 13.853], [-2.7, 1.389, 14.443], [-9.425, 1.394, 14.463], [-19.376, 1.342, 14.464], [-12.764, 1.345, 14.47], [-6.066, 1.385, 14.486], [-16.071, 1.358, 14.482], [-17.757, 4.094, 15.298], [-14.382, 4.102, 15.305], [-7.725, 4.178, 15.337], [-4.403, 4.185, 15.322], [-1.065, 4.164, 15.347], [-11.047, 4.169, 15.352], [-7.724, 0.73, 16.154], [-4.398, 0.724, 16.152], [-1.048, 0.698, 16.156], [-11.065, 0.704, 16.162], [-17.739, 0.666, 16.154], [-14.405, 0.672, 16.159], [-19.423, 2.841, 16.244], [-6.056, 2.893, 16.233], [-12.723, 2.846, 16.251], [-2.739, 2.872, 16.249], [-9.383, 2.877, 16.261], [-16.071, 2.839, 16.252], [-16.072, 5.074, 17.129], [-19.417, 5.086, 17.129], [-2.726, 5.117, 17.132], [-6.059, 5.134, 17.15], [-9.388, 5.125, 17.143], [-12.731, 5.092, 17.136], [-14.4, 2.236, 17.83], [-17.751, 2.23, 17.824], [-1.055, 2.243, 17.822], [-4.386, 2.262, 17.833], [-7.723, 2.267, 17.837], [-11.06, 2.252, 17.834], [-14.402, 5.704, 18.701], [-17.749, 5.695, 18.699], [-1.047, 5.706, 18.702], [-4.38, 5.723, 18.702], [-7.73, 5.729, 18.706], [-11.067, 5.718, 18.702], [-16.078, 3.52, 18.771], [-19.417, 3.522, 18.768], [-2.711, 3.54, 18.768], [-6.053, 3.551, 18.768], [-9.397, 3.55, 18.776], [-12.735, 3.534, 18.776], [-16.078, 1.313, 19.669], [-19.412, 1.315, 19.673], [-2.71, 1.326, 19.672], [-6.053, 1.338, 19.667], [-9.4, 1.34, 19.67], [-12.739, 1.33, 19.672], [-14.412, 4.16, 20.356], [-17.745, 4.148, 20.358], [-1.042, 4.148, 20.36], [-4.383, 4.164, 20.355], [-7.722, 4.174, 20.355], [-11.069, 4.172, 20.359], [-14.41, 0.706, 21.26], [-17.74, 0.689, 21.262], [-1.044, 0.688, 21.258], [-4.386, 0.703, 21.25], [-7.726, 0.718, 21.249], [-11.068, 0.718, 21.258], [-16.074, 2.872, 21.327], [-19.409, 2.863, 21.33], [-2.719, 2.872, 21.326], [-6.054, 2.886, 21.323], [-9.392, 2.896, 21.319], [-12.742, 2.889, 21.326], [-16.066, 5.078, 22.206], [-19.408, 5.066, 22.204], [-2.722, 5.073, 22.195], [-6.062, 5.089, 22.188], [-9.399, 5.102, 22.187], [-12.735, 5.097, 22.193], [-14.394, 2.284, 22.897], [-17.741, 2.255, 22.9], [-1.05, 2.243, 22.899], [-4.391, 2.262, 22.889], [-7.733, 2.293, 22.88], [-11.06, 2.301, 22.876]]}}, {"contact_face": "(100)", "contact_strains_percent": [1.8, -4.2], "area_angstrom2": 90.8, "formula": "Ni60Se52Si50Zn52", "electron_barrier_eV": 0.61, "hole_barrier_eV": 1.68, "interface_energy_J_per_m2": 1.55, "k_mesh": [6, 2, 1], "largest_force_eV_per_angstrom": 0.102, "relaxation_settled": true, "thickest_mixed_layer_angstrom": 0.0, "contact_atoms": 110, "contact_atoms_over_3.6_angstrom_from_the_semiconductors": 70, "structure_from_the_learned_potential": {"lattice_angstrom": [[0.0, 5.667, 0.0], [-16.029, 0.0, 0.0], [-4.803, 2.825, 40.386]], "species": ["Ni", "Ni", "Ni", "Ni", "Ni", "Ni", "Ni", "Ni", "Ni", "Ni", "Si", "Si", "Si", "Si", "Si", "Si", "Si", "Si", "Si", "Si", "Ni", "Ni", "Ni", "Ni", "Ni", "Ni", "Ni", "Ni", "Ni", "Ni", "Zn", "Zn", "Zn", "Zn", "Se", "Se", "Se", "Se", "Zn", "Se", "Se", "Se", "Se", "Zn", "Zn", "Zn", "Zn", "Zn", "Zn", "Zn", "Se", "Se", "Se", "Se", "Se", "Se", "Se", "Se", "Zn", "Zn", "Zn", "Zn", "Se", "Se", "Se", "Se", "Zn", "Zn", "Zn", "Zn", "Se", "Se", "Se", "Se", "Zn", "Zn", "Zn", "Zn", "Se", "Se", "Se", "Se", "Zn", "Zn", "Zn", "Zn", "Se", "Se", "Se", "Se", "Zn", "Zn", "Zn", "Zn", "Se", "Se", "Se", "Se", "Zn", "Zn", "Zn", "Zn", "Se", "Se", "Se", "Se", "Zn", "Zn", "Zn", "Zn", "Se", "Se", "Se", "Se", "Zn", "Zn", "Zn", "Zn", "Zn", "Zn", "Zn", "Se", "Se", "Se", "Se", "Zn", "Se", "Se", "Se", "Se", "Zn", "Zn", "Zn", "Zn", "Ni", "Ni", "Ni", "Ni", "Ni", "Ni", "Ni", "Ni", "Ni", "Ni", "Si", "Si", "Si", "Si", "Si", "Si", "Si", "Si", "Si", "Si", "Ni", "Ni", "Ni", "Ni", "Ni", "Ni", "Ni", "Ni", "Ni", "Ni", "Si", "Si", "Si", "Si", "Si", "Si", "Si", "Si", "Si", "Si", "Ni", "Ni", "Ni", "Ni", "Ni", "Ni", "Ni", "Ni", "Ni", "Ni", "Si", "Si", "Si", "Si", "Si", "Si", "Si", "Si", "Si", "Si", "Ni", "Ni", "Ni", "Ni", "Ni", "Ni", "Ni", "Ni", "Ni", "Ni", "Si", "Si", "Si", "Si", "Si", "Si", "Si", "Si", "Si", "Si"], "cartesian_positions_angstrom": [[-2.423, 2.768, -16.345], [-5.641, 2.765, -16.339], [-12.029, 2.771, -16.311], [-8.798, 2.76, -16.299], [-15.271, 2.765, -16.309], [-10.415, 0.616, -16.223], [-13.642, 0.615, -16.228], [-4.034, 0.65, -16.252], [-7.223, 0.639, -16.219], [-0.829, 0.638, -16.229], [-4.031, 4.119, -15.454], [-0.865, 4.127, -15.393], [-7.186, 4.129, -15.379], [-10.4, 4.083, -15.346], [-13.666, 4.08, -15.351], [-12.034, 1.305, -14.565], [-8.849, 1.288, -14.503], [-15.222, 1.29, -14.525], [-5.623, 1.343, -14.51], [-2.426, 1.341, -14.52], [-8.774, 3.496, -13.857], [-15.305, 3.493, -13.867], [-2.484, 3.572, -13.866], [-12.034, 3.43, -13.835], [-5.564, 3.577, -13.853], [-4.021, 5.598, -13.792], [-7.228, 5.63, -13.698], [-0.81, 5.63, -13.713], [-10.49, 5.599, -13.69], [-13.586, 5.598, -13.696], [-13.733, 2.148, -12.479], [-10.342, 2.149, -12.472], [-1.361, 2.038, -12.301], [-6.654, 2.031, -12.281], [-4.013, 3.994, -12.1], [-12.04, 4.825, -12.06], [-7.863, 4.264, -11.905], [-0.162, 4.276, -11.913], [-4.003, 5.566, -10.146], [-10.02, 1.511, -10.06], [-14.025, 1.516, -10.059], [-1.992, 1.329, -10.041], [-6.021, 1.321, -10.03], [-8.083, 5.692, -9.875], [-15.959, 5.7, -9.877], [-12.023, 5.838, -9.78], [-5.981, 2.801, -8.042], [-2.032, 2.8, -8.045], [-10.008, 2.85, -7.994], [-14.038, 2.854, -7.992], [-4.007, 4.242, -8.06], [-12.023, 4.242, -7.996], [-8.004, 4.214, -7.977], [-0.013, 4.217, -7.98], [-14.025, 1.417, -6.011], [-10.018, 1.417, -6.011], [-6.011, 1.417, -6.011], [-2.004, 1.417, -6.011], [-12.022, 0.0, -6.011], [-8.014, 0.0, -6.011], [-4.007, 0.0, -6.011], [0.0, 0.0, -6.011], [-12.022, 4.25, -4.007], [-8.014, 4.25, -4.007], [-4.007, 4.25, -4.007], [0.0, 4.25, -4.007], [-10.018, 2.834, -4.007], [-6.011, 2.834, -4.007], [-2.004, 2.834, -4.007], [-14.025, 2.834, -4.007], [-10.018, 1.417, -2.004], [-6.011, 1.417, -2.004], [-2.004, 1.417, -2.004], [-14.025, 1.417, -2.004], [-8.014, 0.0, -2.004], [-4.007, 0.0, -2.004], [0.0, 0.0, -2.004], [-12.022, 0.0, -2.004], [-8.014, 4.25, 0.0], [-4.007, 4.25, 0.0], [0.0, 4.25, 0.0], [-12.022, 4.25, 0.0], [-6.011, 2.834, 0.0], [-2.004, 2.834, 0.0], [-14.025, 2.834, 0.0], [-10.018, 2.834, 0.0], [-6.011, 1.417, 2.004], [-2.004, 1.417, 2.004], [-14.025, 1.417, 2.004], [-10.018, 1.417, 2.004], [-4.007, 0.0, 2.004], [0.0, 0.0, 2.004], [-12.022, 0.0, 2.004], [-8.014, 0.0, 2.004], [-4.007, 4.25, 4.007], [0.0, 4.25, 4.007], [-12.022, 4.25, 4.007], [-8.014, 4.25, 4.007], [-2.004, 2.834, 4.007], [-14.025, 2.834, 4.007], [-10.018, 2.834, 4.007], [-6.011, 2.834, 4.007], [-2.004, 1.417, 6.011], [-14.025, 1.417, 6.011], [-10.018, 1.417, 6.011], [-6.011, 1.417, 6.011], [0.0, 0.0, 6.011], [-12.022, 0.0, 6.011], [-8.014, 0.0, 6.011], [-4.007, 0.0, 6.011], [-0.011, 4.216, 7.974], [-8.003, 4.216, 7.978], [-12.022, 4.241, 7.993], [-4.004, 4.243, 8.058], [-14.036, 2.854, 7.99], [-10.006, 2.851, 7.993], [-2.031, 2.8, 8.043], [-5.98, 2.801, 8.043], [-12.016, 5.842, 9.774], [-15.96, 5.706, 9.863], [-8.076, 5.698, 9.874], [-1.992, 1.329, 10.037], [-14.02, 1.514, 10.056], [-10.015, 1.514, 10.062], [-6.02, 1.33, 10.039], [-4.005, 5.569, 10.144], [-7.868, 4.267, 11.904], [-0.146, 4.276, 11.891], [-12.025, 4.826, 12.052], [-4.013, 3.994, 12.092], [-1.341, 2.047, 12.294], [-6.674, 2.035, 12.296], [-13.723, 2.146, 12.473], [-10.339, 2.146, 12.478], [-13.583, 5.589, 13.679], [-10.475, 5.59, 13.687], [-7.217, 5.626, 13.702], [-0.814, 5.625, 13.691], [-4.015, 5.6, 13.787], [-5.545, 3.57, 13.857], [-12.033, 3.427, 13.821], [-2.488, 3.569, 13.854], [-8.76, 3.489, 13.858], [-15.306, 3.488, 13.848], [-5.61, 1.341, 14.515], [-2.418, 1.342, 14.505], [-8.838, 1.284, 14.508], [-15.222, 1.284, 14.496], [-12.031, 1.298, 14.549], [-13.671, 4.072, 15.335], [-10.401, 4.07, 15.341], [-7.171, 4.121, 15.384], [-0.863, 4.124, 15.374], [-4.014, 4.119, 15.454], [-7.21, 0.631, 16.22], [-0.82, 0.632, 16.211], [-10.422, 0.607, 16.215], [-4.008, 0.645, 16.249], [-13.652, 0.607, 16.209], [-8.795, 2.757, 16.297], [-15.276, 2.754, 16.289], [-12.04, 2.762, 16.297], [-5.619, 2.762, 16.342], [-2.406, 2.76, 16.337], [-8.818, 4.969, 17.216], [-12.04, 4.96, 17.197], [-15.252, 4.964, 17.212], [-2.4, 4.99, 17.26], [-5.618, 4.995, 17.262], [-7.223, 2.116, 17.941], [-10.429, 2.118, 17.906], [-13.653, 2.113, 17.906], [-0.807, 2.105, 17.941], [-4.006, 2.126, 17.959], [-7.233, 5.611, 18.863], [-10.439, 5.607, 18.837], [-13.645, 5.604, 18.841], [-0.793, 5.604, 18.876], [-4.003, 5.613, 18.878], [-8.834, 3.451, 18.9], [-12.044, 3.448, 18.886], [-15.24, 3.452, 18.905], [-2.393, 3.454, 18.932], [-5.62, 3.454, 18.925], [-8.842, 1.271, 19.822], [-12.044, 1.27, 19.804], [-15.227, 1.276, 19.837], [-2.395, 1.271, 19.851], [-5.618, 1.268, 19.837], [-7.23, 4.101, 20.546], [-10.448, 4.105, 20.528], [-13.641, 4.108, 20.538], [-0.796, 4.102, 20.571], [-4.004, 4.102, 20.558], [-7.227, 0.619, 21.457], [-10.451, 0.619, 21.448], [-13.627, 0.618, 21.469], [-0.795, 0.614, 21.487], [-4.01, 0.617, 21.478], [-8.844, 2.778, 21.503], [-12.048, 2.769, 21.5], [-15.223, 2.769, 21.532], [-2.402, 2.773, 21.539], [-5.614, 2.777, 21.518], [-8.841, 4.958, 22.426], [-12.038, 4.936, 22.438], [-15.217, 4.946, 22.468], [-2.412, 4.951, 22.468], [-5.622, 4.949, 22.44], [-7.228, 2.16, 23.122], [-10.445, 2.152, 23.124], [-13.619, 2.128, 23.164], [-0.799, 2.126, 23.176], [-4.022, 2.136, 23.16]]}, "structure_relaxed_in_r2scan": {"lattice_angstrom": [[0.0, 5.667, 0.0], [-16.029, 0.0, 0.0], [-4.806, 2.861, 40.376]], "species": ["Ni", "Ni", "Ni", "Ni", "Ni", "Ni", "Ni", "Ni", "Ni", "Ni", "Si", "Si", "Si", "Si", "Si", "Si", "Si", "Si", "Si", "Si", "Ni", "Ni", "Ni", "Ni", "Ni", "Ni", "Ni", "Ni", "Ni", "Ni", "Zn", "Zn", "Zn", "Zn", "Se", "Se", "Se", "Se", "Zn", "Se", "Se", "Se", "Se", "Zn", "Zn", "Zn", "Zn", "Zn", "Zn", "Zn", "Se", "Se", "Se", "Se", "Se", "Se", "Se", "Se", "Zn", "Zn", "Zn", "Zn", "Se", "Se", "Se", "Se", "Zn", "Zn", "Zn", "Zn", "Se", "Se", "Se", "Se", "Zn", "Zn", "Zn", "Zn", "Se", "Se", "Se", "Se", "Zn", "Zn", "Zn", "Zn", "Se", "Se", "Se", "Se", "Zn", "Zn", "Zn", "Zn", "Se", "Se", "Se", "Se", "Zn", "Zn", "Zn", "Zn", "Se", "Se", "Se", "Se", "Zn", "Zn", "Zn", "Zn", "Se", "Se", "Se", "Se", "Zn", "Zn", "Zn", "Zn", "Zn", "Zn", "Zn", "Se", "Se", "Se", "Se", "Zn", "Se", "Se", "Se", "Se", "Zn", "Zn", "Zn", "Zn", "Ni", "Ni", "Ni", "Ni", "Ni", "Ni", "Ni", "Ni", "Ni", "Ni", "Si", "Si", "Si", "Si", "Si", "Si", "Si", "Si", "Si", "Si", "Ni", "Ni", "Ni", "Ni", "Ni", "Ni", "Ni", "Ni", "Ni", "Ni", "Si", "Si", "Si", "Si", "Si", "Si", "Si", "Si", "Si", "Si", "Ni", "Ni", "Ni", "Ni", "Ni", "Ni", "Ni", "Ni", "Ni", "Ni", "Si", "Si", "Si", "Si", "Si", "Si", "Si", "Si", "Si", "Si", "Ni", "Ni", "Ni", "Ni", "Ni", "Ni", "Ni", "Ni", "Ni", "Ni", "Si", "Si", "Si", "Si", "Si", "Si", "Si", "Si", "Si", "Si"], "cartesian_positions_angstrom": [[-2.44, 2.754, -16.349], [-5.627, 2.749, -16.338], [-12.02, 2.724, -16.28], [-8.795, 2.723, -16.283], [-15.266, 2.726, -16.295], [-10.415, 0.581, -16.185], [-13.626, 0.575, -16.194], [-4.039, 0.619, -16.259], [-7.218, 0.614, -16.209], [-0.836, 0.61, -16.228], [-4.033, 4.1, -15.414], [-0.859, 4.104, -15.387], [-7.187, 4.112, -15.367], [-10.389, 4.036, -15.302], [-13.665, 4.027, -15.311], [-12.028, 1.275, -14.472], [-8.826, 1.265, -14.457], [-15.238, 1.262, -14.479], [-5.606, 1.33, -14.486], [-2.444, 1.327, -14.502], [-8.733, 3.45, -13.838], [-15.339, 3.447, -13.857], [-2.465, 3.534, -13.883], [-12.029, 3.411, -13.805], [-5.582, 3.537, -13.864], [-4.024, 5.58, -13.779], [-7.204, 5.619, -13.704], [-0.835, 5.62, -13.731], [-10.461, 5.563, -13.686], [-13.606, 5.562, -13.704], [-13.706, 2.113, -12.514], [-10.363, 2.113, -12.499], [-1.303, 1.997, -12.327], [-6.717, 1.994, -12.302], [-4.012, 3.951, -12.127], [-12.041, 4.835, -12.073], [-7.838, 4.275, -11.897], [-0.192, 4.288, -11.918], [-4.004, 5.552, -10.2], [-10.02, 1.505, -10.068], [-14.03, 1.51, -10.074], [-1.992, 1.325, -10.05], [-6.022, 1.317, -10.037], [-8.089, 5.681, -9.884], [-15.958, 5.683, -9.893], [-12.027, 5.832, -9.787], [-5.977, 2.795, -8.071], [-2.037, 2.793, -8.074], [-10.008, 2.841, -8.016], [-14.039, 2.841, -8.017], [-4.006, 4.239, -8.061], [-12.023, 4.24, -7.986], [-8.004, 4.207, -7.966], [-0.012, 4.21, -7.971], [-14.025, 1.417, -6.011], [-10.018, 1.417, -6.011], [-6.011, 1.417, -6.011], [-2.004, 1.417, -6.011], [-12.022, 0.0, -6.011], [-8.014, 0.0, -6.011], [-4.007, 0.0, -6.011], [0.0, 0.0, -6.011], [-12.022, 4.25, -4.007], [-8.014, 4.25, -4.007], [-4.007, 4.25, -4.007], [0.0, 4.25, -4.007], [-10.018, 2.834, -4.007], [-6.011, 2.834, -4.007], [-2.004, 2.834, -4.007], [-14.025, 2.834, -4.007], [-10.018, 1.417, -2.004], [-6.011, 1.417, -2.004], [-2.004, 1.417, -2.004], [-14.025, 1.417, -2.004], [-8.014, 0.0, -2.004], [-4.007, 0.0, -2.004], [0.0, 0.0, -2.004], [-12.022, 0.0, -2.004], [-8.014, 4.25, 0.0], [-4.007, 4.25, 0.0], [0.0, 4.25, 0.0], [-12.022, 4.25, 0.0], [-6.011, 2.834, 0.0], [-2.004, 2.834, 0.0], [-14.025, 2.834, 0.0], [-10.018, 2.834, 0.0], [-6.011, 1.417, 2.004], [-2.004, 1.417, 2.004], [-14.025, 1.417, 2.004], [-10.018, 1.417, 2.004], [-4.007, 0.0, 2.004], [0.0, 0.0, 2.004], [-12.022, 0.0, 2.004], [-8.014, 0.0, 2.004], [-4.007, 4.25, 4.007], [0.0, 4.25, 4.007], [-12.022, 4.25, 4.007], [-8.014, 4.25, 4.007], [-2.004, 2.834, 4.007], [-14.025, 2.834, 4.007], [-10.018, 2.834, 4.007], [-6.011, 2.834, 4.007], [-2.004, 1.417, 6.011], [-14.025, 1.417, 6.011], [-10.018, 1.417, 6.011], [-6.011, 1.417, 6.011], [0.0, 0.0, 6.011], [-12.022, 0.0, 6.011], [-8.014, 0.0, 6.011], [-4.007, 0.0, 6.011], [-0.008, 4.215, 7.968], [-8.004, 4.215, 7.974], [-12.021, 4.246, 7.987], [-4.002, 4.245, 8.065], [-14.034, 2.848, 8.012], [-10.005, 2.847, 8.014], [-2.034, 2.802, 8.068], [-5.975, 2.804, 8.068], [-12.016, 5.85, 9.778], [-15.956, 5.711, 9.868], [-8.082, 5.703, 9.884], [-1.992, 1.342, 10.044], [-14.021, 1.521, 10.068], [-10.012, 1.524, 10.074], [-6.022, 1.347, 10.049], [-4.008, 5.574, 10.194], [-7.835, 4.312, 11.91], [-0.181, 4.32, 11.887], [-12.021, 4.862, 12.064], [-4.015, 3.974, 12.121], [-1.288, 2.032, 12.308], [-6.727, 2.023, 12.318], [-13.7, 2.144, 12.494], [-10.356, 2.139, 12.504], [-13.608, 5.588, 13.673], [-10.459, 5.59, 13.695], [-7.198, 5.648, 13.721], [-0.836, 5.646, 13.699], [-4.012, 5.605, 13.772], [-5.569, 3.562, 13.874], [-12.03, 3.438, 13.795], [-2.458, 3.561, 13.862], [-8.728, 3.476, 13.847], [-15.343, 3.473, 13.827], [-5.59, 1.355, 14.492], [-2.433, 1.358, 14.481], [-8.825, 1.29, 14.469], [-15.24, 1.29, 14.446], [-12.039, 1.302, 14.46], [-13.678, 4.06, 15.287], [-10.4, 4.055, 15.303], [-7.178, 4.133, 15.376], [-0.853, 4.139, 15.362], [-4.007, 4.129, 15.41], [-7.2, 0.638, 16.218], [-0.819, 0.642, 16.203], [-10.439, 0.603, 16.183], [-4.003, 0.647, 16.254], [-13.652, 0.607, 16.172], [-8.798, 2.754, 16.285], [-15.271, 2.749, 16.272], [-12.047, 2.75, 16.268], [-5.6, 2.782, 16.34], [-2.413, 2.777, 16.333], [-8.827, 4.988, 17.2], [-12.053, 4.969, 17.176], [-15.246, 4.974, 17.195], [-2.397, 5.007, 17.256], [-5.606, 5.014, 17.26], [-7.223, 2.135, 17.931], [-10.438, 2.125, 17.882], [-13.657, 2.116, 17.881], [-0.802, 2.118, 17.926], [-3.997, 2.139, 17.959], [-7.235, 5.617, 18.852], [-10.446, 5.61, 18.819], [-13.657, 5.607, 18.835], [-0.787, 5.609, 18.876], [-3.994, 5.616, 18.885], [-8.844, 3.461, 18.889], [-12.054, 3.454, 18.869], [-15.24, 3.459, 18.899], [-2.381, 3.461, 18.93], [-5.613, 3.461, 18.921], [-8.851, 1.27, 19.801], [-12.054, 1.269, 19.789], [-15.228, 1.279, 19.833], [-2.386, 1.27, 19.855], [-5.616, 1.266, 19.835], [-7.233, 4.1, 20.535], [-10.459, 4.106, 20.512], [-13.642, 4.113, 20.533], [-0.788, 4.101, 20.576], [-3.996, 4.102, 20.567], [-7.235, 0.628, 21.449], [-10.464, 0.628, 21.437], [-13.63, 0.626, 21.467], [-0.788, 0.62, 21.496], [-4.002, 0.627, 21.478], [-8.854, 2.783, 21.484], [-12.055, 2.775, 21.491], [-15.213, 2.774, 21.53], [-2.397, 2.777, 21.546], [-5.613, 2.784, 21.518], [-8.851, 4.972, 22.412], [-12.042, 4.95, 22.443], [-15.214, 4.95, 22.484], [-2.406, 4.959, 22.482], [-5.623, 4.969, 22.438], [-7.242, 2.181, 23.11], [-10.449, 2.171, 23.114], [-13.625, 2.141, 23.172], [-0.79, 2.136, 23.188], [-4.016, 2.154, 23.165]]}}, {"contact_face": "(010)", "contact_strains_percent": [4.6, 1.8], "area_angstrom2": 90.8, "formula": "Ni48Se52Si47Zn46", "electron_barrier_eV": 1.16, "hole_barrier_eV": 1.13, "interface_energy_J_per_m2": 1.5, "rough_electron_barriers_at_the_semiconductors_upper_and_lower_faces_from_the_field_in_its_middle_eV": [0.97, 1.35], "k_mesh": [6, 2, 1], "largest_force_eV_per_angstrom": 0.062, "relaxation_settled": true, "thickest_mixed_layer_angstrom": 0.0, "contact_atoms": 95, "contact_atoms_over_3.6_angstrom_from_the_semiconductors": 60, "structure_from_the_learned_potential": {"lattice_angstrom": [[0.0, 5.667, 0.0], [-16.029, 0.0, 0.0], [-0.06, -2.819, 38.211]], "species": ["Si", "Si", "Si", "Si", "Si", "Si", "Ni", "Ni", "Ni", "Ni", "Ni", "Ni", "Ni", "Ni", "Ni", "Si", "Si", "Si", "Ni", "Si", "Ni", "Si", "Ni", "Si", "Ni", "Ni", "Si", "Si", "Si", "Ni", "Ni", "Si", "Si", "Ni", "Ni", "Se", "Se", "Se", "Se", "Se", "Se", "Se", "Se", "Zn", "Zn", "Zn", "Zn", "Zn", "Zn", "Zn", "Zn", "Se", "Se", "Se", "Se", "Se", "Se", "Se", "Se", "Zn", "Zn", "Zn", "Zn", "Se", "Se", "Se", "Se", "Zn", "Zn", "Zn", "Zn", "Se", "Se", "Se", "Se", "Zn", "Zn", "Zn", "Zn", "Se", "Se", "Se", "Se", "Zn", "Zn", "Zn", "Zn", "Se", "Se", "Se", "Se", "Zn", "Zn", "Zn", "Zn", "Se", "Se", "Se", "Se", "Zn", "Zn", "Zn", "Zn", "Se", "Se", "Se", "Se", "Zn", "Zn", "Zn", "Zn", "Se", "Se", "Se", "Se", "Zn", "Zn", "Zn", "Zn", "Zn", "Zn", "Zn", "Zn", "Se", "Se", "Se", "Se", "Se", "Zn", "Se", "Zn", "Se", "Se", "Si", "Ni", "Si", "Si", "Si", "Ni", "Si", "Si", "Ni", "Ni", "Ni", "Ni", "Si", "Ni", "Si", "Si", "Ni", "Ni", "Ni", "Si", "Si", "Si", "Ni", "Ni", "Ni", "Ni", "Ni", "Ni", "Ni", "Ni", "Si", "Si", "Si", "Si", "Si", "Si", "Si", "Si", "Si", "Ni", "Ni", "Ni", "Si", "Si", "Si", "Ni", "Ni", "Ni", "Ni", "Ni", "Ni", "Si", "Si", "Si", "Si", "Si", "Si", "Ni", "Ni", "Ni"], "cartesian_positions_angstrom": [[-13.693, 3.744, -16.491], [-0.379, 5.826, -16.509], [-5.741, 5.835, -16.443], [-2.966, 3.796, -16.458], [-10.967, 5.797, -16.404], [-8.316, 3.847, -16.413], [-15.455, 2.302, -16.506], [-2.087, 1.625, -16.47], [-4.725, 2.296, -16.448], [-10.03, 2.305, -16.423], [-12.732, 1.605, -16.438], [-7.437, 1.639, -16.389], [-4.665, 4.467, -15.035], [-15.386, 4.467, -15.048], [-12.755, 5.121, -14.931], [-6.408, 3.01, -14.853], [-14.482, 0.949, -14.886], [-11.681, 2.971, -14.881], [-1.989, 5.154, -14.806], [-1.042, 2.935, -14.836], [-9.976, 4.474, -14.82], [-3.671, 0.991, -14.781], [-7.338, 5.133, -14.729], [-9.101, 0.988, -14.717], [-12.841, 1.641, -13.54], [-4.774, 2.354, -13.416], [-3.027, 3.764, -13.396], [-5.602, 5.886, -13.38], [-0.313, 5.888, -13.384], [-15.4, 2.352, -13.388], [-7.381, 1.658, -13.383], [-11.186, 5.804, -13.35], [-13.547, 3.799, -13.23], [-2.048, 1.707, -13.208], [-10.219, 2.24, -13.191], [-8.384, 3.735, -12.932], [-15.523, 4.296, -11.862], [-4.682, 4.349, -11.802], [-11.743, 4.256, -11.65], [-1.999, 1.397, -10.341], [-10.007, 1.493, -10.139], [-13.996, 1.547, -10.124], [-6.047, 1.505, -10.106], [-4.034, 5.85, -9.79], [-15.954, 5.861, -9.771], [-12.04, 0.194, -9.745], [-8.031, 0.325, -9.559], [-1.998, 2.745, -8.17], [-10.044, 2.797, -8.068], [-5.989, 2.809, -8.054], [-14.027, 2.81, -8.053], [-3.977, 4.218, -7.999], [-0.022, 4.221, -7.998], [-8.019, 4.207, -7.981], [-12.026, 4.234, -7.949], [-14.025, 1.417, -6.011], [-10.018, 1.417, -6.011], [-6.011, 1.417, -6.011], [-2.004, 1.417, -6.011], [-12.022, 0.0, -6.011], [-8.014, 0.0, -6.011], [-4.007, 0.0, -6.011], [0.0, 0.0, -6.011], [-12.022, 4.25, -4.007], [-8.014, 4.25, -4.007], [-4.007, 4.25, -4.007], [0.0, 4.25, -4.007], [-10.018, 2.834, -4.007], [-6.011, 2.834, -4.007], [-2.004, 2.834, -4.007], [-14.025, 2.834, -4.007], [-10.018, 1.417, -2.004], [-6.011, 1.417, -2.004], [-2.004, 1.417, -2.004], [-14.025, 1.417, -2.004], [-8.014, 0.0, -2.004], [-4.007, 0.0, -2.004], [0.0, 0.0, -2.004], [-12.022, 0.0, -2.004], [-8.014, 4.25, 0.0], [-4.007, 4.25, 0.0], [0.0, 4.25, 0.0], [-12.022, 4.25, 0.0], [-6.011, 2.834, 0.0], [-2.004, 2.834, 0.0], [-14.025, 2.834, 0.0], [-10.018, 2.834, 0.0], [-6.011, 1.417, 2.004], [-2.004, 1.417, 2.004], [-14.025, 1.417, 2.004], [-10.018, 1.417, 2.004], [-4.007, 0.0, 2.004], [0.0, 0.0, 2.004], [-12.022, 0.0, 2.004], [-8.014, 0.0, 2.004], [-4.007, 4.25, 4.007], [0.0, 4.25, 4.007], [-12.022, 4.25, 4.007], [-8.014, 4.25, 4.007], [-2.004, 2.834, 4.007], [-14.025, 2.834, 4.007], [-10.018, 2.834, 4.007], [-6.011, 2.834, 4.007], [-2.004, 1.417, 6.011], [-14.025, 1.417, 6.011], [-10.018, 1.417, 6.011], [-6.011, 1.417, 6.011], [0.0, 0.0, 6.011], [-12.022, 0.0, 6.011], [-8.014, 0.0, 6.011], [-4.007, 0.0, 6.011], [-4.012, 4.24, 7.979], [-15.969, 4.252, 7.998], [-8.079, 4.212, 8.027], [-12.004, 4.239, 8.045], [-1.96, 2.906, 7.937], [-6.047, 2.881, 7.964], [-13.98, 2.775, 8.07], [-10.063, 2.699, 8.162], [-4.006, 5.835, 9.801], [-15.834, 5.803, 9.86], [-8.158, 5.74, 9.899], [-12.092, 5.813, 9.907], [-1.932, 1.4, 9.856], [-6.073, 1.398, 9.918], [-13.997, 1.595, 10.187], [-10.063, 1.443, 10.306], [-3.958, 4.207, 11.659], [-1.921, 2.726, 11.827], [-0.221, 4.548, 11.991], [-5.778, 2.537, 12.025], [-7.589, 4.432, 12.178], [-12.566, 4.348, 12.248], [-14.547, 3.818, 13.712], [-12.73, 2.386, 13.85], [-11.813, 0.234, 13.848], [-6.534, 5.863, 13.874], [-1.016, 5.856, 13.895], [-10.06, 1.69, 13.95], [-3.727, 3.681, 13.948], [-9.129, 3.754, 13.968], [-7.379, 2.343, 13.957], [-15.358, 1.689, 14.042], [-4.771, 1.609, 14.076], [-1.986, 2.241, 14.157], [-13.679, 1.005, 15.357], [-10.18, 5.168, 15.348], [-8.436, 0.961, 15.371], [-11.151, 3.001, 15.39], [-4.873, 5.112, 15.383], [-2.093, 4.466, 15.404], [-15.395, 5.161, 15.409], [-0.322, 3.047, 15.455], [-3.102, 0.844, 15.418], [-5.781, 3.028, 15.434], [-12.819, 4.514, 15.519], [-7.508, 4.478, 15.55], [-2.071, 2.306, 16.922], [-10.091, 1.65, 16.972], [-4.757, 1.627, 16.951], [-15.375, 1.633, 17.006], [-7.449, 2.322, 17.021], [-12.744, 2.332, 17.032], [-1.086, 5.811, 17.002], [-9.203, 3.829, 17.015], [-3.815, 3.814, 17.002], [-14.47, 3.822, 17.049], [-11.798, 5.841, 17.037], [-6.482, 5.85, 17.037], [-0.396, 2.967, 18.565], [-5.727, 2.955, 18.587], [-11.064, 2.967, 18.61], [-12.782, 4.472, 18.599], [-2.129, 4.456, 18.552], [-7.471, 4.465, 18.548], [-13.734, 0.994, 18.635], [-3.091, 0.994, 18.546], [-8.432, 0.975, 18.588], [-15.468, 5.167, 18.619], [-4.801, 5.167, 18.601], [-10.144, 5.163, 18.633], [-15.45, 1.631, 20.182], [-4.759, 1.638, 20.248], [-10.062, 1.637, 20.204], [-14.469, 3.796, 20.171], [-3.815, 3.811, 20.168], [-9.119, 3.814, 20.188], [-1.165, 5.819, 20.136], [-6.49, 5.795, 20.186], [-11.79, 5.809, 20.208], [-2.092, 2.328, 20.133], [-7.417, 2.33, 20.141], [-12.722, 2.33, 20.232]]}, "structure_relaxed_in_r2scan": {"lattice_angstrom": [[0.0, 5.667, 0.0], [-16.029, 0.0, 0.0], [-0.054, -2.81, 38.258]], "species": ["Si", "Si", "Si", "Si", "Si", "Si", "Ni", "Ni", "Ni", "Ni", "Ni", "Ni", "Ni", "Ni", "Ni", "Si", "Si", "Si", "Ni", "Si", "Ni", "Si", "Ni", "Si", "Ni", "Ni", "Si", "Si", "Si", "Ni", "Ni", "Si", "Si", "Ni", "Ni", "Se", "Se", "Se", "Se", "Se", "Se", "Se", "Se", "Zn", "Zn", "Zn", "Zn", "Zn", "Zn", "Zn", "Zn", "Se", "Se", "Se", "Se", "Se", "Se", "Se", "Se", "Zn", "Zn", "Zn", "Zn", "Se", "Se", "Se", "Se", "Zn", "Zn", "Zn", "Zn", "Se", "Se", "Se", "Se", "Zn", "Zn", "Zn", "Zn", "Se", "Se", "Se", "Se", "Zn", "Zn", "Zn", "Zn", "Se", "Se", "Se", "Se", "Zn", "Zn", "Zn", "Zn", "Se", "Se", "Se", "Se", "Zn", "Zn", "Zn", "Zn", "Se", "Se", "Se", "Se", "Zn", "Zn", "Zn", "Zn", "Se", "Se", "Se", "Se", "Zn", "Zn", "Zn", "Zn", "Zn", "Zn", "Zn", "Zn", "Se", "Se", "Se", "Se", "Se", "Zn", "Se", "Zn", "Se", "Se", "Si", "Ni", "Si", "Si", "Si", "Ni", "Si", "Si", "Ni", "Ni", "Ni", "Ni", "Si", "Ni", "Si", "Si", "Ni", "Ni", "Ni", "Si", "Si", "Si", "Ni", "Ni", "Ni", "Ni", "Ni", "Ni", "Ni", "Ni", "Si", "Si", "Si", "Si", "Si", "Si", "Si", "Si", "Si", "Ni", "Ni", "Ni", "Si", "Si", "Si", "Ni", "Ni", "Ni", "Ni", "Ni", "Ni", "Si", "Si", "Si", "Si", "Si", "Si", "Ni", "Ni", "Ni"], "cartesian_positions_angstrom": [[-13.686, 3.759, -16.494], [-0.392, 5.821, -16.515], [-5.764, 5.835, -16.468], [-2.951, 3.807, -16.471], [-10.998, 5.783, -16.412], [-8.32, 3.855, -16.44], [-15.444, 2.297, -16.482], [-2.092, 1.624, -16.519], [-4.725, 2.288, -16.456], [-10.051, 2.292, -16.473], [-12.746, 1.599, -16.45], [-7.455, 1.637, -16.406], [-4.66, 4.484, -15.072], [-15.394, 4.474, -15.069], [-12.758, 5.102, -14.9], [-6.401, 3.015, -14.881], [-14.471, 0.928, -14.876], [-11.688, 2.96, -14.892], [-1.983, 5.147, -14.807], [-1.063, 2.925, -14.848], [-9.983, 4.465, -14.854], [-3.643, 0.992, -14.798], [-7.331, 5.124, -14.738], [-9.111, 0.965, -14.743], [-12.847, 1.655, -13.543], [-4.763, 2.355, -13.482], [-3.033, 3.772, -13.397], [-5.591, 5.895, -13.39], [-0.32, 5.893, -13.386], [-15.415, 2.362, -13.446], [-7.382, 1.659, -13.446], [-11.182, 5.818, -13.36], [-13.531, 3.792, -13.18], [-2.073, 1.701, -13.23], [-10.21, 2.234, -13.245], [-8.37, 3.724, -12.97], [-15.512, 4.272, -11.88], [-4.724, 4.333, -11.806], [-11.699, 4.292, -11.642], [-1.998, 1.414, -10.306], [-9.998, 1.501, -10.12], [-13.984, 1.55, -10.098], [-6.044, 1.49, -10.082], [-4.024, 5.838, -9.797], [-15.96, 5.894, -9.747], [-12.027, 0.209, -9.729], [-8.029, 0.331, -9.521], [-1.998, 2.745, -8.157], [-10.045, 2.803, -8.063], [-5.985, 2.81, -8.05], [-14.022, 2.82, -8.046], [-3.976, 4.214, -7.994], [-0.021, 4.224, -7.996], [-8.015, 4.198, -7.967], [-12.023, 4.236, -7.941], [-14.025, 1.417, -6.011], [-10.018, 1.417, -6.011], [-6.011, 1.417, -6.011], [-2.004, 1.417, -6.011], [-12.022, 0.0, -6.011], [-8.014, 0.0, -6.011], [-4.007, 0.0, -6.011], [0.0, 0.0, -6.011], [-12.022, 4.25, -4.007], [-8.014, 4.25, -4.007], [-4.007, 4.25, -4.007], [0.0, 4.25, -4.007], [-10.018, 2.834, -4.007], [-6.011, 2.834, -4.007], [-2.004, 2.834, -4.007], [-14.025, 2.834, -4.007], [-10.018, 1.417, -2.004], [-6.011, 1.417, -2.004], [-2.004, 1.417, -2.004], [-14.025, 1.417, -2.004], [-8.014, 0.0, -2.004], [-4.007, 0.0, -2.004], [0.0, 0.0, -2.004], [-12.022, 0.0, -2.004], [-8.014, 4.25, 0.0], [-4.007, 4.25, 0.0], [0.0, 4.25, 0.0], [-12.022, 4.25, 0.0], [-6.011, 2.834, 0.0], [-2.004, 2.834, 0.0], [-14.025, 2.834, 0.0], [-10.018, 2.834, 0.0], [-6.011, 1.417, 2.004], [-2.004, 1.417, 2.004], [-14.025, 1.417, 2.004], [-10.018, 1.417, 2.004], [-4.007, 0.0, 2.004], [0.0, 0.0, 2.004], [-12.022, 0.0, 2.004], [-8.014, 0.0, 2.004], [-4.007, 4.25, 4.007], [0.0, 4.25, 4.007], [-12.022, 4.25, 4.007], [-8.014, 4.25, 4.007], [-2.004, 2.834, 4.007], [-14.025, 2.834, 4.007], [-10.018, 2.834, 4.007], [-6.011, 2.834, 4.007], [-2.004, 1.417, 6.011], [-14.025, 1.417, 6.011], [-10.018, 1.417, 6.011], [-6.011, 1.417, 6.011], [0.0, 0.0, 6.011], [-12.022, 0.0, 6.011], [-8.014, 0.0, 6.011], [-4.007, 0.0, 6.011], [-4.019, 4.239, 7.971], [-15.975, 4.241, 7.984], [-8.079, 4.216, 8.02], [-12.008, 4.242, 8.036], [-1.971, 2.903, 7.945], [-6.051, 2.876, 7.978], [-13.986, 2.775, 8.065], [-10.063, 2.708, 8.143], [-4.021, 5.817, 9.821], [-15.84, 5.793, 9.839], [-8.176, 5.747, 9.895], [-12.086, 5.86, 9.852], [-1.938, 1.373, 9.845], [-6.084, 1.398, 9.947], [-14.01, 1.594, 10.172], [-10.072, 1.473, 10.275], [-3.949, 4.118, 11.618], [-1.889, 2.688, 11.822], [-0.244, 4.54, 11.961], [-5.851, 2.555, 12.061], [-7.614, 4.484, 12.139], [-12.594, 4.324, 12.261], [-14.533, 3.83, 13.684], [-12.718, 2.385, 13.891], [-11.812, 0.227, 13.85], [-6.556, 5.835, 13.892], [-0.996, 5.87, 13.875], [-10.046, 1.678, 13.982], [-3.737, 3.668, 13.922], [-9.1, 3.744, 13.949], [-7.367, 2.309, 14.062], [-15.345, 1.717, 14.039], [-4.814, 1.62, 14.101], [-1.975, 2.249, 14.157], [-13.688, 0.996, 15.355], [-10.187, 5.147, 15.33], [-8.454, 0.923, 15.395], [-11.136, 2.997, 15.39], [-4.857, 5.114, 15.36], [-2.09, 4.468, 15.384], [-15.39, 5.158, 15.378], [-0.323, 3.051, 15.452], [-3.096, 0.85, 15.393], [-5.766, 3.054, 15.445], [-12.816, 4.518, 15.543], [-7.512, 4.469, 15.576], [-2.061, 2.305, 16.925], [-10.081, 1.648, 16.989], [-4.738, 1.634, 16.928], [-15.373, 1.638, 16.993], [-7.442, 2.304, 17.026], [-12.745, 2.324, 17.024], [-1.079, 5.799, 16.984], [-9.214, 3.848, 17.03], [-3.797, 3.837, 17.001], [-14.479, 3.831, 17.039], [-11.772, 5.832, 17.041], [-6.452, 5.843, 17.038], [-0.391, 2.958, 18.578], [-5.717, 2.939, 18.592], [-11.074, 2.959, 18.616], [-12.792, 4.481, 18.581], [-2.121, 4.478, 18.582], [-7.465, 4.473, 18.536], [-13.755, 1.004, 18.629], [-3.103, 1.014, 18.56], [-8.439, 0.977, 18.602], [-15.475, 5.161, 18.632], [-4.789, 5.162, 18.626], [-10.15, 5.158, 18.69], [-15.434, 1.646, 20.229], [-4.744, 1.651, 20.297], [-10.068, 1.648, 20.242], [-14.459, 3.823, 20.201], [-3.805, 3.82, 20.197], [-9.102, 3.811, 20.211], [-1.134, 5.825, 20.168], [-6.475, 5.784, 20.21], [-11.813, 5.804, 20.218], [-2.074, 2.326, 20.133], [-7.407, 2.323, 20.137], [-12.725, 2.324, 20.212]]}}], "notes_on_the_results": {"notes": ["in cell 4 the two interfaces together are rich in the semiconductor's anions, as the search could choose among a face's endings and add atoms; a real contact with fewer to draw on could have another barrier", "the chemical potentials given are in the middle of the range that the two crystals allow; the search could add or remove atoms at those, as if from a reservoir, and the interface energy includes what that gained; had the two crystals been their only source, with pure elements left over, the same cells would give about 1.9 J/m², or less if those elements reacted in turn", "the calculated gap is 0.2 to 0.4 eV narrower than the measured one"]}, "run_times": ["structure search with the learned potential PET-MAD, 6 runs (144 to 262 atoms): 599 to 1,846 s each on 16 vCPUs (AMD EPYC, Intel Xeon).", "r²SCAN relaxation in our DFT code, 2 runs (144 to 193 atoms): 147 to 384 s each on 16 vCPUs (AMD EPYC).", "r²SCAN single point in our DFT code (144 atoms): 968 s on 16 vCPUs (AMD EPYC).", "r²SCAN relaxation in our DFT code, 2 runs (214 to 262 atoms): 480 to 565 s each on 60 vCPUs (AMD EPYC).", "r²SCAN single point in our DFT code, 3 runs (193 to 262 atoms): 272 to 600 s each on 60 vCPUs (AMD EPYC)."]}